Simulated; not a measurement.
{"formula": "NaLuSiO4", "space_group": "Pnma", "property": "effective masses", "method": {"name": "r²SCAN without spin–orbit coupling or phonons, as the bare bands' conductivity masses, averaged over each edge's carriers at 300 K", "program": "The DFT code and BoltzTraP2 26.3.1", "known_error": "We have no test on bands as narrow as its holes', whose masses depend strongly on the functional, and whose real carriers often hop as small polarons, while in our tests the electrons' masses of 12 semiconductors were 8% off HSE06's."}, "notes": ["A carrier's mass is the harmonic mean over directions.", "The distance to the next band is the least at one k-point, among the states within 0.1 eV of the edge.", "r²SCAN puts lutetium's filled 4f level too high, so it may form the valence top here or mix into it, where a real crystal's doesn't.", "Coordinates of k are in the reciprocal axes of the conventional cell.", "The remaining notes are on the crystal's structure and ground state.", "The gap in r²SCAN is typically 20 to 30% too narrow, by our tests."], "caution": "Some of these results are doubtful; see the notes after them.", "values": {"electron_mass_mₑ": 0.49, "electron_masses_by_direction_mₑ": {"along b": 0.49, "along c": 0.5, "along a": 0.5}, "electron_density_of_states_mass_mₑ": 0.49, "effective_density_of_conduction_states_at_300_K_per_cm3": 8.6e+18, "conduction_bottom_at": "Γ", "distance_to_the_next_conduction_band_eV": 1.02, "hole_mass_mₑ": 4.5, "hole_masses_by_direction_mₑ": {"along b": 2.3, "along a": 7.1, "along c": 9.9}, "hole_density_of_states_mass_mₑ": 5.6, "effective_density_of_valence_states_at_300_K_per_cm3": 3.4e+20, "valence_top_at": "Γ", "distance_to_the_next_valence_band_eV": 0.0}, "structure": {"cell": {"a": 11, "b": 6.308, "c": 5.095}, "sites": [["Na", "4a", 0, 0, 0], ["Lu", "4c", 0.2206, 0.25, 0.4977], ["Si", "4c", 0.3996, 0.25, 0.0593], ["O", "4c", 0.0388, 0.25, 0.3355], ["O", "4c", 0.3862, 0.25, 0.7449], ["O", "8d", 0.1729, 0.5496, 0.7016]], "relaxed_in": "r²SCAN", "starting_structure": "a calculated one from the Alexandria database"}, "ground_state": {"method": "r²SCAN", "program": "dft", "energy_above_hull_meV_per_atom": 0, "magnetic_order": "none"}, "notes_on_the_results": {"notes": ["HSE06 puts the valence top at zone-boundary point k = (0.5, 0, 0.5), so the holes' masses may differ from these.", "The remaining notes are on the crystal's structure and ground state.", "Learned potentials relaxed some other structures of this formula and put them higher, and DFT didn't calculate them, so one may still be lower."]}, "run_times": {"this_property": ["r²SCAN single point with band energies, 6 runs (28 atoms, 36 k-points): from 11 s (bands at 36 k-points) to 1.9 min (bands at 205 k-points) on 16 vCPUs, summing to 4.3 min.", "BoltzTraP2, band interpolation and Boltzmann transport (28 atoms, 9 bands, 508 irreducible k-points): 12 s on 4 vCPUs (AMD EPYC).", "Together these used 70 vCPU-minutes."]}}